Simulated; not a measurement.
{"formula": "CsBH4", "space_group": "P4_2/nmc", "property": "refractive index and optical absorption", "method": {"name": "r²SCAN by independent particles, moved to HSE06's gap, without excitons, local fields, phonons or spin–orbit coupling", "program": "dft", "known_error": "In our tests on 54 crystals with direct gaps over 1.2 eV, it missed the refractive index measured below the gap by 3% on average, while Abbe numbers were about a quarter too high, and absorption near the edge was often only half the measured."}, "notes": ["The onsets share the error of HSE06's gap. In our tests on 19 crystals other than halides to which it gave over 6 eV, HSE06 missed the measured gap, mostly an edge of absorption, by 0.65 eV on average, and was usually too narrow.", "Coordinates of k are in the reciprocal axes of the conventional cell.", "The remaining notes are on the crystal's structure and ground state.", "The gap in r²SCAN is typically 20 to 30% too narrow, by our tests."], "values": {"refractive_index_at_long_wavelengths": 1.52, "electronic_permittivity": 2.31, "refractive_index_at_589_nm": 1.54, "birefringence_at_long_wavelengths": 0.001, "birefringence_at_589_nm": 0.001, "abbe_number": 50, "onset_of_direct_absorption_at_1_per_μm_eV": 6.96, "onset_above_band_gap_eV": 0.03, "onset_of_direct_absorption_at_10_per_μm_eV": 7.18, "direct_absorption_at_589_nm_per_μm": 0, "efficiency_of_an_ideal_solar_cell_0.5_μm_thick_by_direct_absorption_percent": 0.0}, "measured": ["Measured on CsBH4 (Fm-3m): refractive index 1.498 (at 589 nm)."], "structure": {"origin_choice": 2, "cell": {"a": 5.187, "c": 7.329}, "sites": [["Cs", "2a", 0.75, 0.25, 0.75], ["B", "2b", 0.75, 0.25, 0.25], ["H", "8g", 0.25, 0.5569, 0.6534]], "relaxed_in": "r²SCAN", "starting_structure": "a calculated one from the Open Quantum Materials Database"}, "ground_state": {"method": "r²SCAN", "program": "dft", "energy_above_hull_meV_per_atom": 0, "magnetic_order": "none"}, "notes_on_the_results": {"notes": ["Every transition is moved up by 0.82 eV, which makes the least direct gap 6.93 eV, as in HSE06. That is also its band gap.", "The transition across r²SCAN's least direct gap, at a point near k = (0, 0, 0.17), is forbidden or nearly so: its Kane energy 2|p|²/m is under 0.01 eV. The first transition at that point whose mean Kane energy is 1 eV or more lies 0.09 eV higher.", "Some polarisation reaches 1 per μm at 6.95 eV, and at 7.07 eV all of them do, a spread of 0.12 eV. By axis, it is first reached at 6.95 eV across c and 7.07 eV along c.", "Up to 14 eV, the mean ε₂, smoothed by 0.1 eV, has peaks of 2.4 at 8.8 eV, 3.9 at 10.6 eV and 3.1 at 11.3 eV."]}, "run_times": {"this_property": ["HSE06 single point with band energies (12 atoms, 32 k-points, bands at 1 k-point): 6 s on 16 vCPUs (Intel Xeon).", "r²SCAN single point with independent-particle optics (12 atoms, 96 k-points, 48-point k-mesh for the optics, 60 bands, k·p interpolation between the k-points): 31 s on 4 vCPUs (Intel Xeon).", "r²SCAN single point with independent-particle optics (12 atoms, 96 k-points, 1 k-point for the optics, 28 empty bands): 10 s on 4 vCPUs (Intel Xeon).", "Together these used 4.3 vCPU-minutes."]}}